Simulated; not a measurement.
{"formula": "Mg2ZrZn6", "space_group": "P6/mmm", "property": "plasma frequency and Fermi velocity", "method": {"name": "r²SCAN", "program": "The DFT code and BoltzTraP2 26.3.1", "known_error": "In our tests on 28 metals, its plasma frequencies missed the measured ones by 13% in the median and were mostly too high, most of all in the magnets Fe and FeSn, at 1.7 and 2.6 times the measured."}, "notes": ["BoltzTraP2 interpolated the bands from 1891 irreducible k-points. The sums over the Fermi surface are at 300 K, without spin–orbit coupling. The plasma frequency is Drude's, unscreened. All electrons are taken to have one mean free path λ, which isn't calculated. Correlations that make electrons heavier are left out."], "values": {"plasma_frequency_eV": 5.74, "rms_fermi_velocity_1e5_m_per_s": 6.42, "resistivity_times_mean_free_path_1e-16_ohm_m2": 10.4, "lowest_plasma_frequency_eV": 5.06, "highest_plasma_frequency_eV": 6.9, "resistivity_times_mean_free_path_along_best_axis_1e-16_ohm_m2": 6.91, "resistivity_times_mean_free_path_along_worst_axis_1e-16_ohm_m2": 13.9}, "structure": {"cell": {"a": 7.616, "c": 2.98}, "sites": [["Mg", "2c", "1/3", "2/3", 0], ["Zr", "1a", 0, 0, 0], ["Zn", "6k", 0.3343, 0, 0.5]], "relaxed_in": "r²SCAN", "starting_structure": "a calculated one from the Alexandria database"}, "ground_state": {"method": "r²SCAN", "program": "dft", "energy_above_hull_meV_per_atom": 83, "magnetic_order": "none"}, "notes_on_the_results": {"notes": ["The plasma frequency is 5.06 eV in the ab plane and 6.90 along c, with a root mean square of 5.74. On their own k-mesh, these sums have 0.51 states per eV and atom at the Fermi level.", "The resistivity times λ is 13.9 × 10⁻¹⁶ Ω m² in the ab plane and 6.91 along c, with a harmonic mean of 10.4."]}, "run_times": {"this_property": ["r²SCAN single point with band energies, 2 runs (9 atoms, 325 k-points): 13 s (bands at 63 k-points) and 22 s (bands at 144 k-points) on 4 vCPUs (AMD EPYC).", "r²SCAN single point with band energies, 7 runs (9 atoms, 325 k-points): from 6 s (bands at 304 k-points) to 25 s (bands at 1,891 k-points) on 16 vCPUs (AMD EPYC), summing to 86 s.", "BoltzTraP2, band interpolation and Boltzmann transport, 5 runs (9 atoms, 6 bands): from 12 s (63 irreducible k-points) to 39 s (1,891 irreducible k-points) on 4 vCPUs, summing to 91 s.", "Together these used 31 vCPU-minutes."]}}